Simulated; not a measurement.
{"formula": "Rb2SnI2Cl2", "space_group": "I4/mmm", "property": "relaxed structure and formation energy", "method": {"name": "r²SCAN+rVV10", "program": "our DFT code"}, "notes": ["A learned potential took the relaxation's first steps, and DFT finished it. No distortion of lower symmetry was looked for, except any that an order of spins or orbitals brings, so the crystal may be unstable against one.", "The values with spin–orbit coupling rest on a further run, with no atom moved. All the others leave it out. In our tests on six compounds, our DFT code and VASP differed by 0.01 eV per atom on average in the coupling's effect on the formation energy.", "The hull is built from a list of measured and predicted phases of these elements, in the same method. Most of those were relaxed by a learned potential and then loosely by DFT, which in a few left the potential's cell as it was.", "The formation energy is relative to bcc Rb, grey Sn, solid I₂ and Cl₂ molecules.", "Our list of phases has no other structure of this formula, so none was compared.", "The gap of a halide in r²SCAN+rVV10 is typically 25 to 35% too narrow, by our tests.", "With spin–orbit coupling a gap in r²SCAN+rVV10 is usually too narrow, so it needn't be nearer the real one than the gap without."], "structure": {"cell": {"a": 5.48, "c": 18.259}, "sites": [["Rb", "4e", 0, 0, 0.3716], ["Sn", "2a", 0, 0, 0], ["I", "4e", 0, 0, 0.1721], ["Cl", "4c", 0, 0.5, 0]], "relaxed_in": "r²SCAN+rVV10", "before_relaxation": {"source": "a calculated one, made by putting other elements into a structure from the Materials Project or the Crystallography Open Database and relaxing it with the learned potential PET-OMat", "space_group": "I4/mmm", "cell": {"a": 5.603, "c": 18.932}, "sites": [["Rb", "4e", 0, 0, 0.3687], ["Sn", "2a", 0, 0, 0], ["I", "4e", 0, 0, 0.1684], ["Cl", "4c", 0, 0.5, 0]]}}, "values": {"formation_energy_eV_per_atom": -1.528, "energy_above_hull_meV_per_atom": 32, "cohesive_energy_eV_per_atom": 3.05, "band_gap_eV": 1.55, "gap_is_direct": true, "least_direct_gap_eV": 1.55, "density_g_per_cm3": 3.72, "volume_Å3_per_atom": 39.16, "magnetic_order": "none", "formation_energy_with_spin_orbit_eV_per_atom": -1.517, "band_gap_with_spin_orbit_eV": 1.38, "least_direct_gap_with_spin_orbit_eV": 1.38, "dimensions_of_bonding": 3, "is_polar": false, "nearest_neighbours_Å": {"Sn–Cl": 2.74, "Sn–I": 3.14, "Rb–Cl": 3.61}, "neighbours": {"Rb": "4 Cl at 3.61 Å and 5 I (1 at 3.64 and 4 at 3.96 Å)", "Sn": "4 Cl at 2.74 Å and 2 I at 3.14 Å [SnCl₄I₂ octahedron]", "I": "1 Sn at 3.14 Å and 5 Rb (1 at 3.64 and 4 at 3.96 Å)", "Cl": "2 Sn at 2.74 Å (180° apart) and 4 Rb at 3.61 Å"}, "lowest_mixture_of_other_formulas": [{"formula": "Rb3SnI2Cl3", "space_group": "Pnma", "share_of_atoms": 0.692, "formation_energy_eV_per_atom": -1.733, "structure_is_from": "OQMD"}, {"formula": "RbSnI3", "space_group": "Pnma", "share_of_atoms": 0.22, "formation_energy_eV_per_atom": -1.028, "structure_is_from": "the Materials Project"}, {"formula": "RbSn2Cl5", "space_group": "I4/mcm", "share_of_atoms": 0.088, "formation_energy_eV_per_atom": -1.53, "structure_is_by_analogy": true}], "energy_above_that_mixture_meV_per_atom": 32}, "notes_on_the_results": {"notes": ["Through its 2 I and 4 Cl, Sn shares corners with 4 Sn (Sn–Cl–Sn 180°). That count leaves out Rb.", "No moments survive from a start with parallel spins.", "The band gap is direct, at the zone-boundary point k = (0.5, 0.5, 0). Here k is in the reciprocal axes of the conventional cell."], "on_the_method": {"known_error": "On compounds with a large volume per atom in our tests, it missed measured formation enthalpies by 0.06 eV per atom and volumes by 1.7% on average. Its competing phases and elements may have used any of our builds. Put on one zero, their energies agreed within 0.13 meV per atom in nine of ten, but about one magnetic run in fifty ended in another state."}}, "run_times": {"relaxation_and_ground_state": ["The learned potential PET-MAD, first guess at the structure, which DFT may not use (7 atoms): 14 s on 4 vCPUs (AMD EPYC).", "Our DFT code, r²SCAN+rVV10 single point, 2 runs (7 atoms, 32 k-points): 6 s and 12 s (spin-polarised) on 4 vCPUs (Intel Xeon).", "Our DFT code, r²SCAN+rVV10 relaxation (7 atoms, 32 k-points, 6 steps): 15 s on 4 vCPUs (Intel Xeon).", "Our DFT code, r²SCAN+rVV10 relaxation (7 atoms, 147 k-points, 6 steps): 11 s on 16 vCPUs (Intel Xeon).", "Our DFT code, r²SCAN+rVV10 single point with band energies, 2 runs (7 atoms, 36 k-points): 13 s (bands at 16 k-points) and 21 s (bands at 51 k-points) on 4 vCPUs (Intel Xeon).", "Our DFT code, r²SCAN+rVV10+SOC single point with band energies, 2 runs (7 atoms, 32 k-points): 10 s (bands at 8 k-points) and 15 s (with a search for the band edges over many further k-points) on 16 vCPUs (Intel Xeon).", "Together these used 15 vCPU-minutes."]}}